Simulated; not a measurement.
{"formula": "La2Au3Zn", "space_group": "Fmmm", "property": "electric field gradients and quadrupole couplings", "method": {"name": "r²SCAN", "program": "dft", "known_error": "These runs use's own PAW data, which differ from the ground state's."}, "notes": ["The gradients are for atoms at rest. Vzz is the tensor's principal value of largest size. A coupling is the size of eQVzz/h, for the isotope's tabulated quadrupole moment Q (Stone, IAEA, INDC(NDS)-0833, 2021). A site's number counts its element's sites in the structure's order.", "Spin–orbit coupling is left out, which can move the gradients at and beside Au. In our tests it moved some heavy elements' by next to nothing, and Bi's in Bi₂Se₃ by over half."], "caution": "Some of these results are doubtful; see the notes after them.", "values": {"sites": {"La1": {"Vzz_1e21_V_per_m2": -1.59, "asymmetry": 0.11, "isotope": "139La", "quadrupole_coupling_size_MHz": 7.91, "highest_NQR_line_MHz": 1.69}, "La2": {"Vzz_1e21_V_per_m2": -2.32, "asymmetry": 0.9, "isotope": "139La", "quadrupole_coupling_size_MHz": 11.6, "highest_NQR_line_MHz": 2.26}, "Au1": {"Vzz_1e21_V_per_m2": 33.9, "asymmetry": 0.15, "Vzz_axis": "along a", "isotope": "197Au", "quadrupole_coupling_size_MHz": 448, "highest_NQR_line_MHz": 225}, "Au2": {"Vzz_1e21_V_per_m2": 37.1, "asymmetry": 0.16, "Vzz_axis": "along a", "isotope": "197Au", "quadrupole_coupling_size_MHz": 491, "highest_NQR_line_MHz": 247}, "Zn": {"Vzz_1e21_V_per_m2": 10.4, "asymmetry": 0.06, "isotope": "67Zn", "quadrupole_coupling_size_MHz": 30.7, "highest_NQR_line_MHz": 9.2}}}, "structure": {"cell": {"a": 7.584, "b": 9.334, "c": 16.162}, "sites": [["La", "8f", 0.25, 0.25, 0.25], ["La", "8g", 0.2437, 0, 0], ["Au", "8i", 0, 0, 0.1729], ["Au", "16m", 0, 0.2386, 0.4136], ["Zn", "8i", 0, 0, 0.3334]], "relaxed_in": "r²SCAN", "starting_structure": "a calculated one from the Open Quantum Materials Database"}, "ground_state": {"method": "r²SCAN", "program": "dft", "energy_above_hull_meV_per_atom": 0, "magnetic_order": "none"}, "notes_on_the_results": {"notes": ["By Löwdin's projections in the DFT code, Au1's d orbitals hold 9.64 electrons, and dxy + dx²−y² − (dxz + dyz)/2 − dz² is −0.02, with z along the axis of Vzz; Au2's d orbitals hold 9.65 electrons, and dxy + dx²−y² − (dxz + dyz)/2 − dz² is −0.02, with z along the axis of Vzz. These counts move charge from anions to cations, so they compare only between sites with like neighbours, and to about 0.03 electron. A positive imbalance makes Vzz more positive, but uneven p orbitals, which aren't counted, often outweigh it.", "The gradient at Au1 and Au2 is less sure than the known error says. Those of linear gold(I) were 11 to 38% too small, and those of square-planar gold(III) up to 1.9 mm/s off, most of all where the measured one is near zero.", "At La1, La2 and Zn, a coarser mesh of k-points may change the gradient by up to a quarter, or by 0.04 × 10²¹ V/m² where it is small.", "Where the asymmetry is near 1, Vzz's sign and axis say little."]}, "run_times": {"this_property": ["r²SCAN single point with electric field gradients (12 atoms, 720 k-points): 7.3 min on 4 vCPUs (Intel Xeon).", "r²SCAN single point with electric field gradients on a coarser k-mesh as a check (12 atoms, 297 k-points): 58 s on 4 vCPUs (Intel Xeon).", "r²SCAN single point (12 atoms, 297 k-points): 55 s on 4 vCPUs (AMD EPYC).", "Together these used 37 vCPU-minutes."]}}